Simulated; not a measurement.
{"formula": "CsCeMnSe3", "space_group": "Cmcm", "property": "band gap", "method": {"name": "HSE06, without phonons or spin–orbit coupling", "program": "dft", "known_error": "In our tests on 44 magnetic insulators of 3d metals, HSE06 missed the measured gap, mostly an edge of absorption, by 0.7 eV on average, and was usually too wide."}, "notes": ["Whether the gap is direct is judged in the zone of the magnetic cell, which is twice as large as the crystal's primitive cell and folds its bands.", "Excitations within a partly filled d shell can absorb light far below this gap.", "The remaining notes are on the crystal's structure and ground state.", "r²SCAN leaves the 4f electron of trivalent Ce at the Fermi level, which can make an insulator a metal. A partly filled 4f shell has several states in r²SCAN, and a calculation can end in one that is up to 0.1 eV per atom above the lowest.", "r²SCAN+rVV10 can choose the wrong magnetic order, or give one to a crystal that really has none."], "values": {"band_gap_eV": 2.96, "gap_type": "indirect", "least_direct_gap_eV": 3.0}, "structure": {"cell": {"a": 4.327, "b": 15.618, "c": 11.451}, "sites": [["Cs", "4c", 0, 0.2604, 0.25], ["Ce", "4a", 0, 0, 0], ["Mn", "4c", 0, 0.5396, 0.25], ["Se", "4c", 0, 0.9478, 0.25], ["Se", "8f", 0, 0.3778, 0.5639]], "relaxed_in": "r²SCAN+rVV10", "starting_structure": "a calculated one from the Open Quantum Materials Database"}, "ground_state": {"method": "r²SCAN+rVV10", "program": "dft", "energy_above_hull_meV_per_atom": 6, "band_gap_eV": 0.85, "magnetic_order": "antiferromagnetic"}, "run_times": {"this_property": ["HSE06 single point with band energies (24 atoms, 12 k-points, bands at 6 k-points, spin-polarised): 40 min on 32 vCPUs (Intel Xeon)."]}}